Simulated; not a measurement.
{"formula": "C14H11NO", "space_group": "P-1", "property": "Bader charges", "method": {"name": "r²SCAN+rVV10, with Bader's analysis of the density", "program": "our DFT code", "known_error": "In our tests on over 100 crystals, our DFT code's and VASP's mean charges of an element differed by 0.01 e in the median, and by about 0.3 e at most, in perchlorates, where our DFT code's match a calculation with all the electrons."}, "notes": ["Sites are numbered by element in the order of the structure's list, and are given only where an element's atoms differ by 0.05 e or more.", "A Bader charge is not an oxidation state: in a salt it's usually smaller, and in an alloy it also counts how the atoms share the space.", "Our own script averages the atoms' charges, and gives any maximum of the density on a bond between two like atoms of a non-metal or metalloid to those atoms.", "The remaining notes are on the crystal's structure and ground state.", "In a crystal of molecules, the gap in r²SCAN+rVV10 was typically 35 to 45% narrower than by G₀W₀ in our tests."], "values": {"mean_charges_e": {"C": 0.11, "H": 0.1, "O": -1.24, "N": -1.34}, "charges_of_unlike_sites_e": {"C1": -0.04, "C2": -0.01, "C3": -0.04, "C4": 0.0, "C5": 0.35, "C6": -0.04, "C7": -0.04, "C8": -0.02, "C9": -0.03, "C10": -0.04, "C11": 0.03, "C12": -0.03, "C13": -0.03, "C14": 1.46, "H1": 0.06, "H2": 0.05, "H3": 0.09, "H4": 0.05, "H5": 0.05, "H6": 0.51, "H7": 0.04, "H8": 0.04, "H9": 0.06, "H10": 0.02, "H11": 0.07}, "mean_basin_volumes_Å3": {"C": 10.4, "H": 6.3, "O": 16.6, "N": 13.7}}, "structure": {"cell": {"a": 5.619, "b": 8.442, "c": 10.959, "alpha": 77.21, "beta": 86.46, "gamma": 79.03}, "sites": [["C", "2i", 0.0863, 0.2424, 0.0075], ["C", "2i", 0.1, 0.0386, 0.203], ["C", "2i", 0.0968, 0.4664, 0.2966], ["C", "2i", 0.1126, 0.7462, 0.3118], ["C", "2i", 0.115, 0.2441, 0.6286], ["C", "2i", 0.1289, 0.523, 0.6427], ["C", "2i", 0.1358, 0.8877, 0.7674], ["C", "2i", 0.147, 0.6844, 0.9623], ["C", "2i", 0.2077, 0.1061, 0.0902], ["C", "2i", 0.2162, 0.6001, 0.2752], ["C", "2i", 0.2375, 0.8925, 0.2913], ["C", "2i", 0.2335, 0.3791, 0.6045], ["C", "2i", 0.2557, 0.7485, 0.8502], ["C", "2i", 0.2665, 0.9419, 0.6482], ["H", "2i", 0.1726, 0.2929, 0.9199], ["H", "2i", 0.1808, 0.3529, 0.2685], ["H", "2i", 0.2239, 0.6265, 0.6246], ["H", "2i", 0.2412, 0.5767, 0.0257], ["H", "2i", 0.2535, 0.9246, 0.3818], ["H", "2i", 0.3507, 0.1229, 0.5126], ["H", "2i", 0.3919, 0.0514, 0.0689], ["H", "2i", 0.395, 0.5915, 0.2308], ["H", "2i", 0.4074, 0.3698, 0.5553], ["H", "2i", 0.4208, 0.8604, 0.2541], ["H", "2i", 0.4356, 0.6923, 0.8239], ["O", "2i", 0.4188, 0.8393, 0.6056], ["N", "2i", 0.2279, 0.1021, 0.5857]], "relaxed_in": "r²SCAN+rVV10", "starting_structure": "a measured one from the Crystallography Open Database"}, "ground_state": {"method": "r²SCAN+rVV10", "program": "our DFT code", "energy_above_hull_meV_per_atom": 157, "magnetic_order": "none"}, "notes_on_the_results": {"notes": ["The remaining notes are on the crystal's structure and ground state.", "Its volume ends 7% smaller than in the measured structure from which it began. The calculation leaves out thermal and zero-point expansion."]}, "run_times": {"this_property": ["Our DFT code, r²SCAN+rVV10 single point with Bader charges (54 atoms, 84 k-points): 27 s on 16 vCPUs (Intel Xeon)."]}}